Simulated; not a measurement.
{"formula": "TiO2", "space_group": "I4_1/amd", "property": "point defect", "of": {"defect": "interstitial Pt"}, "method": {"name": "HSE06 supercell at one k-point, with the atoms relaxed from where r²SCAN left them after a search in PBEsol, and corrected for its size, with r²SCAN's changes of energy in a larger supercell of 144 atoms", "program": "VASP 6.6.1, with our DFT code for the band gap and the permittivities, and pydefect 0.10.1 for the correction", "known_error": "Twelve levels of V to Ni in five semiconductors, none an oxide or halide, lay 0.2 eV too near the valence band on average and up to 0.75; those tests had no larger supercell, no relaxation in the hybrid and no 4d or 5d guest. This method failed a later check on impurities of many sorts, though it would have passed without the cases in Ge. It missed 11 of 52 measured levels, and we allowed at most a fifth. With each missed one put at a band edge, it was off by 17% of the gap on average, and a guess of mid-gap by 24%. That leaves out 54 more, which it hadn't settled or hadn't been run for. Of the 33 in hosts other than Ge it missed 2, and was off by 9%, against that guess's 24%."}, "notes": ["Charges from +5 to +2 were calculated, in a supercell of 72 atoms whose images lie 9.6 Å apart. There, at one mean-value k-point, away from Γ, VASP relaxed 13 defect structures with PBEsol, and then, with r²SCAN, the best at each charge that the defect held. A relaxation stops, often at its first step in the second functional, once it is predicted to gain under 4 meV more in the first or 8 meV in the second, and that gain is counted. One that runs out of steps may have up to 50 meV left. The size correction (after Kumagai and Oba) uses a static permittivity of 27 to 57 by axis.", "Each charge's spin was chosen at a k-point that splits degenerate levels, and in PBEsol unless another came close there, so a higher one may be the true one. Only its likeliest places were calculated, so a lower one may have been missed. Only the nearest neighbours are listed, so longer bonds may be left out.", "Spin–orbit coupling is left out, though it is strong in the 5d shell of Pt, so any level or spin that involves that shell is less sure.", "The remaining notes are on the crystal's structure and ground state.", "The gap in r²SCAN is typically 20 to 30% too narrow, by our tests."], "caution": "Some of these results are doubtful; see the notes after them.", "values": {"host_band_gap_eV": 3.67, "stable_charges": null, "transition_levels": [{"charges": "+5/+4", "above_valence_band_eV": 0.24, "below_conduction_band_eV": 3.42}, {"charges": "+4/+2", "above_valence_band_eV": 1.93, "below_conduction_band_eV": 1.74}, {"charges": "+2/+1", "above_valence_band_eV": null, "below_conduction_band_eV": null}, {"charges": "+1/0", "above_valence_band_eV": null, "below_conduction_band_eV": null}], "capture_of_a_carrier": {"charge_before": 5, "captures": "electron", "zero_phonon_line_eV": 3.42, "relaxation_energy_eV": 0.83, "mean_phonon_energy_meV": 79, "huang_rhys_factor": 10.5, "classical_barrier_to_nonradiative_capture_eV": 2.02, "emission_peak_if_radiative_eV": 2.59, "emission_width_at_300_K_eV": 0.63}}, "structure": {"origin_choice": 2, "cell": {"a": 3.778, "c": 9.583}, "sites": [["Ti", "4a", 0, 0.75, 0.125], ["O", "8e", 0, 0.25, 0.0823]], "relaxed_in": "r²SCAN", "starting_structure": "a measured one from the Crystallography Open Database"}, "ground_state": {"method": "r²SCAN", "program": "our DFT code", "energy_above_hull_meV_per_atom": 0, "magnetic_order": "none"}, "notes_on_the_results": {"notes": ["VASP then relaxed the perfect cell and four of the defect's structures in HSE06, on the same lattice. The perfect cell's atoms moved by up to 0.01 Å, which gained 0.03 eV, and the defect's structures were given the same moves beforehand. The valence-band top is the perfect cell's highest level, moved by r²SCAN's step from its k-point to the true top. The gap of 3.67 eV is HSE06's by our DFT code on r²SCAN's structure, plus the 0.03 eV by which relaxing widened it at the cell's k-point.", "The study in r²SCAN has these doubts. Whether a charge more negative than +2 is stable isn't known, since that turns on an energy that this method can't give. The hybrid started only from its structures, so a level beside a charge of +1 and 0 isn't settled here either.", "With r²SCAN, VASP also relaxed the states that are stable or nearly so in a larger supercell, of 144 atoms whose images lie 12.2 Å apart, and corrected them likewise. That changed their energies by +0.02 eV at +5, +0.04 eV at +4, +0.10 eV at +3 and +0.02 eV at +2. HSE06 wasn't run in that cell, and its energies at those charges are given the same changes.", "As the Fermi level rises through the gap, the defect's charge seems to go from +5 to +4, then +2, then +1, then 0. (+5/+4) lies 0.24 eV above the valence-band top and 3.42 eV below the conduction-band bottom. (+4/+2) lies 1.93 eV above the valence-band top and 1.74 eV below the conduction-band bottom. It takes more than one electron at once (negative U), and there the charge +3 lies 0.66 eV higher. (+2/+1) isn't settled: at a charge of +1, its electron might trap itself in so polar a crystal, and no distortion that would trap it was calculated. (+1/0) isn't settled: at a charge of +1, its electron might trap itself in so polar a crystal, and no distortion that would trap it was calculated. It isn't known whether the defect can turn negative.", "Counting from the valence-band top, the study from r²SCAN's energies, in HSE06's gap of 3.64 eV on r²SCAN's structure, has (+5/+4) at 0.44 eV; (+4/+2) at 1.81 eV; (+2/+1) not settled; (+1/0) not settled. Not all of that study's levels are settled.", "At a charge of +4, it has 6 O at 1.96 to 2.01 Å. At a charge of +5, with one unpaired electron and 84% of the atoms' spin on one Pt and two O, it has 6 O at 1.89 to 2.02 Å. At a charge of +2, it has 4 O at 2.02 Å.", "The defect's own relaxation in HSE06 gained 0.08 eV at +5, 0.06 eV at +4, 0.03 eV at +3 and 0.02 eV at +2.", "At a charge of +5 the defect can capture an electron from the conduction-band bottom, which frees 3.42 eV. The atoms then move, by 1.4 amu^½ Å in mass-weighted distance, and give 0.83 eV to phonons, so the emission peaks at 2.59 eV. Of that relaxation, 0.30 eV is the correction for the cell's size, mostly for the ions' polarisation beyond it. The motion and its forces are only those within the cell. By the forces that set off that motion, the phonons' mean energy is 79 meV, and so the Huang–Rhys factor is 11. That makes the band 0.60 eV wide at half its height in the cold, and 0.63 eV at 300 K. The two states' parabolas cross 2.0 eV up, which is the classical barrier to capture without light. Any error in HSE06's gap passes into these energies. Stiff modes rule the phonons' mean energy, so the Huang–Rhys factor is a lower bound. This isn't the light of a transition within Pt's own d or f shells, which wasn't calculated. In our one test, HSE06 put the emission of C in GaN 0.6 eV too low.", "Where Pt has a partly filled d or f shell, its levels are less sure, since its starting structures and spins come from semilocal functionals, and a hybrid too can misplace such a shell. That near the valence-band top, and at so high a charge, (+5/+4) may not lie in the gap at all, given the error of the correction for the cell's size. At a charge of +5 the correction for the cell's size is 2.3 eV. It takes the charge as a point, and hasn't been tested here at so high a charge, so what rests on that state is less sure than usual.", "In the study in r²SCAN, the last hole at a charge of +5 is bound hardly more deeply, if at all, than one that traps itself in the perfect crystal, which gains 0.35 eV with its self-interaction avoided. So it may belong or pass to the host, and that charge may not be stable. In such a compound of Ti, HSE06's gap may be too wide as well as too narrow, and the levels' depths err with it.", "This defect has no settled list of stable charges in HSE06, so the functionals aren't compared on those, or on whether it has donor or acceptor levels. Of the levels that can be compared, (+5/+4) differs most: r²SCAN and HSE06 put it 12% and 7% of the way up their gaps, and differ by 5% of the gap. Levels that aren't settled in HSE06 are left out of this comparison, and the functionals may differ more on those. These results aren't independent: the hybrid starts from r²SCAN's structures and spins and tries no other charge, and r²SCAN takes HSE06's band edges. The defect wasn't calculated in DD-RSH-CAM.", "Across a series of dopants between the atoms in this crystal, r²SCAN, HSE06 and DD-RSH-CAM mostly agree on the trend of the levels that all three give as values. Among 14 dopants, 55 pairs of those levels have the same charges and lie at least 5% of the gap apart in some functional, and all three put 48 of these pairs in the same order. That leaves out any level that one of them doesn't settle, on which they may agree less. On whether a dopant can turn positive, negative, both or neither anywhere in the gap, they agree for 9 of the 9 whose stable charges all three give."]}, "run_times": {"this_property": ["Our DFT code, r²SCAN single point (6 atoms, 147 k-points): 3 s on 4 vCPUs (AMD EPYC).", "Our DFT code, HSE06 single point with band energies (6 atoms, 147 k-points, bands at 5 k-points): 23 s on 16 vCPUs (AMD EPYC).", "Our DFT code, r²SCAN single point with band energies (6 atoms, 243 k-points, bands at 4 k-points): 7 s on 4 vCPUs (AMD EPYC).", "Our DFT code, r²SCAN DFPT Γ-point phonons, permittivity and Born charges with their ground state (6 atoms, 200 k-points, further k-points of its own for the field's response): 23 s on 4 vCPUs (Intel Xeon).", "pydefect, finite-size charge corrections, 27 runs: 2 to 3 s each on 4 vCPUs (AMD EPYC), summing to 65 s.", "Its runs, timed or not, include those on the perfect crystal, and the semilocal search for the defect's structures."]}}